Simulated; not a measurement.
{"material": "amorphous SiO₂/largely crystalline HfO₂ with an oxide layer of 75% Dy and 25% Y", "family": "dipole layers between amorphous silica and largely crystalline hafnia", "design": {"dopant": "Y", "codopant": "Dy", "share": 75}, "added_cations_1e14_per_cm2": {"Dy": 5.44, "Y": 1.81}, "method": "Learned potentials made this structure. NEP89 quenched the two films, and PET-MAD relaxed them, and then, with every mass set to 25 u, melted the middle of the stack at 5000 K, held it at 3200 K for 4.5 ps, cooled it to 1400 K in 9 ps and then to 100 K, and relaxed it. r²SCAN in our DFT code at 500 eV (PAW, Γ point, dipole correction) then relaxed it for up to 12 steps, towards 0.12 eV/Å. Atoms tagged 0 stayed where the potentials put them, and those tagged 2 moved as one body. The undoped stacks' and crystalline oxides' values were calculated beforehand in our DFT code, with the same PAW files. A threshold shift is the vacuum step of a blank, which is the same stack with a layer of HfO₂, less this stack's. The learned potential is poor for open 4f shells, so it melted Y in place of Dy, and only the DFT relaxation tells the two apart. There Dy is trivalent, with its 4f electrons held in the core, so their levels are left out of the gap.", "check_against_measurements": "This method missed its check: for six elements, differences between mean shifts were 0.32 V off, where 0.25 was allowed and predicting no change gives 0.44. That supports a large change's direction, and not its size. The other quantities are unchecked. Measured with Dy alone, in other stacks: about −0.25 V from a 1 nm cap, of which an unknown share reached the interface (Van Elshocht et al., Journal of Vacuum Science and Technology B 27, 209, 2009). Measured with Y alone, in other stacks: −0.14 V for 0.1 nm of its oxide, and −0.22 V for 0.7 nm (Zheng et al., IEEE Transactions on Electron Devices, 2022).", "limits": "There is no silicon channel, gate metal or fixed charge, and the layer was put at the interface by hand. The potentials have no explicit long-range electrostatics. PET-MAD's energies favour large dipoles more than r²SCAN's do, so it probably exaggerates differences between layers. The slab's free faces can set its gap. The melt's height is fixed by an assumed volume for each oxide, which the added thickness mostly repeats.", "note": "This is one small glass. Its step scatters from glass to glass by 0.6 to 1.2 V, depending on the layer, so only the mean of many is a prediction. A state's shares are as our DFT code divides it among the atoms, and another division would give other shares.", "caution": "Some of these results are doubtful; see the notes after them.", "zero_of_the_shifts": "The blank only adds HfO₂ to HfO₂, which should shift nothing, yet its vacuum step lies 0.26 ± 0.05 V from that of the stack with no layer, for an unknown cause. So the zero of these shifts is unsure by about that much, and those from the blank were mostly more negative than the measured ones.", "threshold_shift_of_all_cells_V": {"mean": -0.321, "standard_error": 0.068, "cells": 128, "mean_from_the_stack_with_no_layer": -0.056}, "r2SCAN": {"vacuum_step_hafnia_less_silica_eV": -1.357, "slab_gap_eV": 4.296, "highest_filled_state_shares": {"Si": 0.0, "O": 0.96, "Hf": 0.04, "Y": 0.0, "Dy": 0.0}, "lowest_empty_state_shares": {"Si": 0.01, "O": 0.51, "Hf": 0.33, "Y": 0.01, "Dy": 0.14}, "threshold_shift_V": -0.56, "largest_force_left_eV_per_angstrom": 0.084, "dopants": {"Dy": {"effective_coordination_number": 5.24, "oxygen_bond_angstrom": 2.265, "share_of_its_oxygens_on_Si": 0.34, "share_of_its_oxygens_on_Hf": 0.72}, "Y": {"effective_coordination_number": 5.23, "oxygen_bond_angstrom": 2.248, "share_of_its_oxygens_on_Si": 0.36, "share_of_its_oxygens_on_Hf": 0.64}}, "Si_O_Si_bridges": 44, "oxygens_on_one_Si": 9, "O_O_bonds": 0}, "structure_from_the_learned_potentials": {"cell_angstrom": [10.5, 10.5, 29.0], "elements": "Si Si O O Si O Si O O O O O Si O O O Si O O O O Si O O Si O O O O O Si O O O O O O Si O O Si O O O Si O O O O O O Si O Si O O O Si O Si Si O Si Si Si Si Si O Si O Si O O O O Hf O Hf O O Hf O O Hf Hf Hf O Hf Hf O Hf O O O O O O O O Hf Hf O O O Hf Hf O Hf O O O O O Hf O O Hf Hf O O O Hf O O O O O Hf O O O Hf Hf O O O O Hf Hf Hf O O O O Y Y O O O O O O O O O Dy O Dy Dy Dy O Dy O Dy", "tags": "11101100101010010100111100111001100011101110011100100000011110100000011022212222111112112111122221212221221222112112221111211121112221221121212111111111111111111111", "positions_angstrom": [[3.381, 8.05, 14.759], [0.509, 4.267, 11.489], [9.764, 7.554, 9.918], [8.092, 8.083, 7.7], [0.187, 2.724, 9.004], [0.421, 0.161, 16.171], [3.524, 4.917, 7.725], [3.116, 3.634, 6.781], [10.223, 8.161, 12.391], [4.098, 6.416, 5.234], [5.988, 0.444, 14.815], [0.769, 2.7, 5.804], [0.328, 7.373, 11.138], [2.774, 8.664, 6.204], [2.64, 6.227, 7.366], [7.424, 1.527, 9.806], [5.498, 5.743, 5.866], [0.48, 4.053, 9.892], [1.29, 6.825, 5.278], [4.812, 10.078, 5.798], [5.67, 10.273, 10.047], [4.347, 4.624, 10.557], [1.772, 3.98, 12.409], [3.474, 0.907, 10.748], [6.309, 0.128, 5.992], [5.06, 5.32, 7.372], [6.69, 7.492, 12.99], [3.893, 5.881, 11.478], [3.354, 4.571, 9.284], [6.863, 2.955, 7.435], [2.055, 2.389, 6.761], [4.971, 1.905, 8.846], [1.926, 7.602, 10.889], [10.346, 6.828, 7.619], [1.585, 2.335, 8.319], [8.13, 5.674, 8.713], [0.262, 0.719, 12.583], [6.806, 0.571, 11.069], [5.798, 1.421, 12.106], [6.619, 6.899, 5.81], [9.769, 1.549, 11.59], [10.195, 1.55, 10.026], [6.715, 7.276, 10.329], [3.594, 10.123, 8.233], [2.75, 7.057, 5.973], [7.944, 5.222, 11.435], [5.84, 4.8, 9.963], [7.006, 9.584, 11.872], [6.418, 1.572, 5.233], [9.166, 7.465, 5.378], [8.248, 1.163, 11.966], [3.431, 10.082, 6.626], [10.021, 4.987, 5.867], [7.791, 7.989, 6.092], [2.642, 0.963, 6.263], [6.151, 4.342, 5.258], [6.517, 0.387, 7.577], [3.299, 7.342, 11.765], [4.556, 8.348, 11.54], [4.353, 0.493, 9.413], [4.192, 1.796, 11.937], [9.66, 3.036, 7.788], [7.182, 5.684, 10.118], [9.029, 7.041, 8.539], [10.364, 6.546, 6.008], [6.956, 3.012, 5.802], [6.589, 1.735, 8.462], [8.534, 3.008, 5.406], [9.867, 3.431, 6.213], [9.941, 3.135, 12.099], [6.191, 8.171, 11.576], [7.341, 9.453, 5.539], [5.91, 7.252, 23.761], [8.302, 9.001, 21.754], [3.102, 0.251, 23.709], [0.936, 1.805, 17.127], [5.581, 2.002, 21.95], [9.719, 0.248, 22.239], [5.909, 0.252, 23.762], [3.053, 9.003, 21.752], [6.953, 9.112, 14.478], [7.099, 8.278, 16.358], [9.539, 3.973, 20.119], [0.391, 4.536, 18.713], [9.15, 3.927, 16.178], [7.054, 9.001, 23.339], [4.612, 8.601, 17.838], [3.484, 1.87, 19.352], [4.468, 7.252, 22.235], [3.44, 1.612, 13.362], [8.706, 8.979, 19.573], [9.579, 0.239, 20.075], [2.63, 9.369, 15.294], [5.581, 5.501, 21.949], [3.052, 2.003, 21.752], [0.66, 0.248, 23.765], [3.052, 5.505, 21.752], [2.202, 0.623, 18.174], [8.35, 3.752, 23.713], [8.031, 5.698, 19.644], [1.806, 5.499, 23.34], [5.909, 3.753, 23.763], [0.33, 9.0, 21.952], [0.374, 7.762, 15.789], [7.055, 5.501, 23.34], [1.805, 1.999, 23.339], [4.62, 3.607, 15.651], [7.054, 2.001, 23.34], [0.66, 3.75, 23.767], [3.101, 3.751, 23.708], [7.039, 7.481, 19.352], [4.446, 7.243, 20.146], [8.302, 2.003, 21.755], [5.364, 7.186, 16.673], [1.764, 5.971, 18.862], [3.102, 7.252, 23.711], [9.718, 7.249, 22.24], [4.469, 3.752, 22.235], [4.379, 5.372, 17.803], [9.69, 2.606, 17.88], [5.007, 8.248, 14.876], [3.52, 5.572, 19.654], [0.33, 5.499, 21.953], [2.196, 2.441, 15.707], [3.34, 6.782, 15.823], [7.049, 3.954, 19.016], [0.329, 2.0, 21.954], [5.911, 3.892, 17.25], [7.343, 2.981, 16.124], [9.488, 7.12, 20.169], [0.662, 7.249, 23.764], [1.806, 8.998, 23.338], [9.718, 3.749, 22.24], [9.206, 5.585, 17.892], [8.351, 7.252, 23.714], [8.351, 0.25, 23.712], [4.202, 3.723, 20.109], [9.02, 7.254, 16.39], [4.469, 0.253, 22.236], [5.471, 9.024, 19.534], [5.58, 9.002, 21.949], [4.441, 0.211, 20.086], [8.302, 5.504, 21.754], [8.712, 8.041, 14.525], [10.408, 9.452, 14.198], [7.614, 1.787, 14.137], [0.096, 5.825, 11.731], [9.782, 2.639, 14.862], [1.905, 3.154, 18.687], [2.84, 7.543, 13.32], [6.709, 5.693, 16.737], [9.008, 5.545, 15.057], [7.096, 10.201, 19.207], [4.247, 3.337, 11.488], [4.74, 2.144, 17.842], [1.369, 9.034, 17.21], [9.657, 8.6, 17.873], [8.255, 1.949, 19.506], [1.267, 2.354, 13.676], [8.698, 6.412, 13.048], [8.493, 10.464, 14.457], [4.202, 1.405, 15.557], [0.67, 4.331, 16.684], [2.832, 4.674, 16.302]]}, "structure_after_r2SCAN": {"cell_angstrom": [10.5, 10.5, 29.0], "elements": "Si Si O O Si O Si O O O O O Si O O O Si O O O O Si O O Si O O O O O Si O O O O O O Si O O Si O O O Si O O O O O O Si O Si O O O Si O Si Si O Si Si Si Si Si O Si O Si O O O O Hf O Hf O O Hf O O Hf Hf Hf O Hf Hf O Hf O O O O O O O O Hf Hf O O O Hf Hf O Hf O O O O O Hf O O Hf Hf O O O Hf O O O O O Hf O O O Hf Hf O O O O Hf Hf Hf O O O O Y Y O O O O O O O O O Dy O Dy Dy Dy O Dy O Dy", "tags": "11101100101010010100111100111001100011101110011100100000011110100000011022212222111112112111122221212221221222112112221111211121112221221121212111111111111111111111", "positions_angstrom": [[3.27, 7.998, 14.718], [0.466, 4.238, 11.5], [9.726, 7.577, 9.912], [8.092, 8.083, 7.7], [0.181, 2.7, 9.001], [0.266, 0.046, 16.098], [3.524, 4.917, 7.725], [3.116, 3.634, 6.781], [10.166, 8.108, 12.38], [4.098, 6.416, 5.234], [5.801, 0.296, 14.773], [0.769, 2.7, 5.804], [0.288, 7.352, 11.12], [2.774, 8.664, 6.204], [2.64, 6.227, 7.366], [7.386, 1.524, 9.82], [5.498, 5.743, 5.866], [0.499, 4.006, 9.91], [1.29, 6.825, 5.278], [4.812, 10.078, 5.798], [5.632, 10.267, 10.034], [4.302, 4.607, 10.56], [1.675, 3.988, 12.508], [3.432, 0.91, 10.713], [6.309, 0.128, 5.992], [5.06, 5.32, 7.372], [6.616, 7.419, 12.936], [3.821, 5.857, 11.48], [3.325, 4.56, 9.277], [6.863, 2.955, 7.435], [2.055, 2.389, 6.761], [4.966, 1.908, 8.834], [1.875, 7.582, 10.831], [10.346, 6.828, 7.619], [1.585, 2.335, 8.319], [8.13, 5.674, 8.713], [0.172, 0.649, 12.531], [6.752, 0.547, 11.065], [5.731, 1.398, 12.105], [6.619, 6.899, 5.81], [9.692, 1.505, 11.547], [10.152, 1.512, 9.989], [6.678, 7.257, 10.289], [3.594, 10.123, 8.233], [2.75, 7.057, 5.973], [7.914, 5.185, 11.388], [5.795, 4.783, 9.97], [6.924, 9.547, 11.864], [6.418, 1.572, 5.233], [9.166, 7.465, 5.378], [8.182, 1.113, 11.956], [3.431, 10.082, 6.626], [10.021, 4.987, 5.867], [7.791, 7.989, 6.092], [2.642, 0.963, 6.263], [6.151, 4.342, 5.258], [6.517, 0.387, 7.577], [3.235, 7.33, 11.724], [4.499, 8.319, 11.484], [4.332, 0.506, 9.399], [4.119, 1.774, 11.933], [9.66, 3.036, 7.788], [7.146, 5.665, 10.087], [9.029, 7.041, 8.539], [10.364, 6.546, 6.008], [6.956, 3.012, 5.802], [6.589, 1.735, 8.462], [8.534, 3.008, 5.406], [9.867, 3.431, 6.213], [9.898, 3.083, 12.053], [6.131, 8.131, 11.539], [7.341, 9.453, 5.539], [5.699, 7.048, 23.643], [8.091, 8.797, 21.635], [2.891, 0.047, 23.59], [0.746, 1.699, 17.061], [5.37, 1.798, 21.832], [9.508, 0.044, 22.121], [5.698, 0.048, 23.643], [2.842, 8.799, 21.633], [6.82, 9.003, 14.46], [6.976, 8.098, 16.313], [9.311, 3.779, 20.014], [0.194, 4.375, 18.652], [8.961, 3.802, 16.096], [6.843, 8.797, 23.22], [4.433, 8.456, 17.742], [3.279, 1.682, 19.267], [4.257, 7.048, 22.116], [3.327, 1.537, 13.323], [8.51, 8.796, 19.465], [9.378, 0.048, 19.968], [2.596, 9.35, 15.29], [5.37, 5.297, 21.831], [2.841, 1.799, 21.634], [0.449, 0.044, 23.646], [2.841, 5.301, 21.634], [2.042, 0.474, 18.055], [8.139, 3.549, 23.595], [7.82, 5.504, 19.525], [1.595, 5.295, 23.221], [5.698, 3.549, 23.644], [0.12, 8.796, 21.833], [0.287, 7.666, 15.698], [6.844, 5.297, 23.221], [1.594, 1.796, 23.221], [4.413, 3.416, 15.563], [6.844, 1.797, 23.221], [0.449, 3.546, 23.649], [2.89, 3.548, 23.589], [6.835, 7.297, 19.226], [4.254, 7.037, 20.025], [8.091, 1.799, 21.636], [5.222, 7.034, 16.598], [1.558, 5.801, 18.801], [2.891, 7.048, 23.592], [9.507, 7.045, 22.121], [4.258, 3.549, 22.117], [4.144, 5.178, 17.673], [9.465, 2.445, 17.78], [4.901, 8.109, 14.812], [3.319, 5.376, 19.538], [0.119, 5.296, 21.834], [2.018, 2.309, 15.651], [3.177, 6.701, 15.734], [6.831, 3.77, 18.919], [0.118, 1.796, 21.836], [5.686, 3.708, 17.147], [7.162, 2.852, 16.035], [9.274, 6.923, 20.054], [0.451, 7.046, 23.646], [1.596, 8.794, 23.22], [9.507, 3.545, 22.122], [9.027, 5.427, 17.789], [8.14, 7.048, 23.596], [8.14, 0.046, 23.594], [4.006, 3.531, 19.996], [8.943, 7.143, 16.31], [4.258, 0.049, 22.118], [5.279, 8.841, 19.445], [5.369, 8.798, 21.83], [4.238, 0.018, 19.982], [8.091, 5.3, 21.636], [8.608, 7.981, 14.485], [10.254, 9.427, 14.157], [7.386, 1.673, 14.096], [0.05, 5.798, 11.684], [9.622, 2.545, 14.777], [1.648, 2.946, 18.705], [2.732, 7.577, 13.254], [6.496, 5.497, 16.644], [8.898, 5.45, 14.989], [6.903, 10.024, 19.102], [4.181, 3.327, 11.507], [4.538, 1.947, 17.749], [1.253, 8.944, 17.157], [9.549, 8.46, 17.804], [8.039, 1.762, 19.386], [1.143, 2.27, 13.639], [8.656, 6.368, 13.001], [8.326, 10.389, 14.445], [3.976, 1.167, 15.552], [0.511, 4.123, 16.641], [2.654, 4.569, 16.112]]}, "notes_on_the_results": {"known_limit": "Where our DFT code holds a lanthanide's 4f shell in the core, it uses pslibrary's PAW files with an added f projector. That projector was set by agreement with VASP, so a repeat in VASP isn't wholly independent. "}, "run_times": ["melt and quench of 2 cells with the learned potential PET-MAD, 64 runs (164 atoms): 2,912 to 4,964 s each on 4 vCPUs (AMD EPYC, Intel Xeon).", "r²SCAN relaxation in our DFT code, 128 runs (164 atoms): 131 to 1,145 s each on 16 vCPUs (AMD EPYC, Intel Xeon).", "HSE06 single point in our DFT code, 4 runs (164 atoms): 548 to 1,209 s each on 16 vCPUs (AMD EPYC, Intel Xeon)."]}